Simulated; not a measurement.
{"formula": "LuPd", "space_group": "Pm-3m", "property": "relaxed structure and ground state", "method": {"name": "rev-vdW-DF2", "program": "VASP 6.6.1", "in_general": "The crystal is relaxed with density functional theory in VASP, a plane-wave PAW code, using rev-vdW-DF2, a nonlocal van der Waals functional, with spin. DFT starts from a learned potential's guess (PET-MAD or PET-OMat) where that lies near the starting structure, and from the starting structure too where the guess goes far. A few collinear magnetic orders are tried wherever a moment survives, and the relaxation keeps the starting symmetry unless such an order lowers it. All this is at 0 K, for perfectly ordered crystals, without zero-point energy, spin–orbit coupling or a Hubbard U. VASP gives the energies, forces and stresses, and our own optimiser moves the atoms and the cell, with the stress corrected for the finite cutoff."}, "structure": {"cell": {"a": 3.415}, "sites": [["Lu", "1a", 0, 0, 0], ["Pd", "1b", 0.5, 0.5, 0.5]], "relaxed_in": "rev-vdW-DF2", "starting_structure": "a measured one from the Crystallography Open Database", "before_relaxation": {"space_group": "Pm-3m", "cell": {"a": 3.422}, "sites": [["Lu", "1a", 0, 0, 0], ["Pd", "1b", 0.5, 0.5, 0.5]]}}, "values": {"volume_Å3_per_atom": 19.92, "density_g_per_cm3": 11.73, "formation_energy_eV_per_atom": -0.929, "band_gap_eV": 0.0, "magnetic_order": "none"}, "measured": ["Measured at an unlisted temperature: a = 3.422 Å (Walter and Wohlleben, Physical Review B 35, 3576, 1987; COD 1523057). The relaxed volume is 0.6% smaller."], "notes_on_the_results": {"notes": ["Relaxed LuPd: space group Pm-3m, 2 atoms in the primitive cell, 19.92 Å³ per atom, 11.73 g/cm³", "Neighbours: Lu has 8 Pd at 2.96 Å and 6 Lu at 3.42 Å. Pd has 8 Lu at 2.96 Å and 6 Pd at 3.42 Å.", "Formation energy: −0.929 eV per atom, from hcp Lu (space group P6_3/mmc) and fcc Pd (space group Fm-3m, ferromagnetic in rev-vdW-DF2, unlike the real metal).", "Magnetism: no moments. No lower state came from starting with parallel spins.", "Band gap (rev-vdW-DF2): none, so it is a metal. The density of states at the Fermi level, averaged over about 0.1 eV, is 0.57 per eV per atom."]}, "run_times": {"this_calculation": ["VASP, rev-vdW-DF2 single point, 3 runs (2 atoms, light settings): from 15 s (108 k-points, spin-polarised) to 32 s (11×11×11 k-mesh, spin-polarised) on 16 vCPUs (AMD EPYC), summing to 62 s.", "The learned potential PET-OMat, finite-difference Hessian to precondition DFT's relaxation, 2 runs (2 atoms): 8 s each on 4 vCPUs (AMD EPYC).", "VASP, rev-vdW-DF2 relaxation, 2 runs (2 atoms, 3 steps): 39 s (1,372 k-points) and 51 s (2,916 k-points) on 16 vCPUs (AMD EPYC).", "VASP, rev-vdW-DF2 single point with band energies (2 atoms, 1,024 k-points, bands at 118 k-points): 23 s on 16 vCPUs (AMD EPYC).", "Together these used 48 vCPU-minutes."]}}